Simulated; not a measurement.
{"formula": "Li2CdIrF8", "space_group": "Cmmm", "property": "magnetic ground state among collinear orders", "method": {"name": "r²SCAN", "program": "The DFT code, and the DFT code for spin–orbit coupling, in r²SCAN's locally collinear form", "known_error": "On insulators without a U in our tests, it told rightly whether a magnet has a net moment or is an antiferromagnet in 124 of 135, missed measured ordered moments by 0.4 μB on average, and gave an order to 9 of 22 that really have none. Its competing phases and elements may have used any of our builds. Put on one zero, their energies agreed within 0.13 meV per atom in nine of ten, but about one magnetic run in fifty ended in another state."}, "notes": ["The moments are spins alone, and a site's is that within a sphere whose radius is about 0.4 of its atom's shortest bond. That holds only a third to three quarters of a 4d or 5d ion's spin.", "A label such as F2 counts that element's sites, in the structure's order.", "The values with spin–orbit coupling rest on a further run, with no atom moved and the spins started along c. All the others leave it out.", "The magnetic orders were compared without spin–orbit coupling, which is strong on Ir, and can change which is lowest."], "caution": "Some of these results are doubtful; see the notes after them.", "values": {"magnetic_order": "ferromagnetic", "kind_of_order_is_decided_in_this_method": false, "net_moment_μB_per_formula_unit": 1.0, "magnetisation_T": 0.08, "site_moments_μB": {"Ir": 0.5, "F2": 0.08}, "with_spin_orbit": {"sizes_of_spin_moments_μB": {"Ir": 0.18}, "net_spin_moment_μB_per_formula_unit": 0.37}, "without_it_on_the_same_k_points": {"sizes_of_spin_moments_μB": {"Ir": 0.5}, "net_spin_moment_μB_per_formula_unit": 1.0}, "list_of_orders": [{"order": "spins opposed in none of the Ir–Ir pairs at 4.66 Å and all at 6.74 Å", "energy_meV_per_magnetic_atom": 0.0}, {"order": "parallel spins", "energy_meV_per_magnetic_atom": 0}, {"order": "spins opposed in half of the Ir–Ir pairs at 4.66 Å and all at 6.74 Å", "energy_meV_per_magnetic_atom": 0.0}, {"order": "spins opposed in half of the Ir–Ir pairs at 4.66 Å and none at 6.74 Å", "energy_meV_per_magnetic_atom": 0.0}, {"order": "spins opposed in all of the Ir–Ir pairs at 4.66 Å and all at 6.74 Å", "energy_meV_per_magnetic_atom": 0.2}]}, "structure": {"cell": {"a": 6.471, "b": 6.703, "c": 6.74}, "sites": [["Li", "4k", 0, 0, 0.2188], ["Cd", "2b", 0.5, 0, 0], ["Ir", "2c", 0.5, 0, 0.5], ["F", "4i", 0, 0.1858, 0], ["F", "4j", 0, 0.2144, 0.5], ["F", "8o", 0.2979, 0, 0.2829]], "relaxed_in": "r²SCAN", "starting_structure": "a calculated one from the Alexandria database"}, "ground_state": {"method": "r²SCAN", "program": "The DFT code, and the DFT code for spin–orbit coupling, in r²SCAN's locally collinear form", "energy_above_hull_meV_per_atom": 59}, "notes_on_the_results": {"notes": ["By their coarse meshes of k-points, the list's energies can be several meV off.", "The lowest orders that were compared lie within 1 meV per magnetic atom of each other, so in this method the crystal would order only below about 10 K, if at all, unless other pairs of spins couple more strongly.", "The magnetic order is undecided, since the lowest states are too close to rank with confidence. One of them has opposed spins and no net moment, and the values are for another.", "This is the lowest state found from seven collinear starts. The list's distances and energies, per Ir, are from rougher runs with fewer k-points, on the structure relaxed from parallel spins. With the full k-points, and relaxed only where that promised a gain, the best other state lies within 0.1 meV per Ir of it. In the rougher runs, an opposed order at +0.2 meV per Ir has a gap in r²SCAN that is 0.09 eV wider than parallel spins'. The list leaves out further states, from +0.2 up.", "Without a U, the gap in r²SCAN of a compound with moments on an open d shell can be several times too narrow.", "The two runs' gaps are 0.82 eV with the coupling and 0.50 eV without it, and the gap that is given adds that change to the ground state's own.", "With spin–orbit coupling, Ir's spin density can point many ways within each atom, and r²SCAN has no unique form for that. The run with it takes the locally collinear form, which follows the spin's direction at each point. The gap and Ir's spin can depend strongly on that choice, and on the code. The projected form, which is the DFT code's default and takes only the spin along one axis, tends to give narrower gaps, and the multicollinear form wider ones. None is known to be the most accurate.", "The integral of the spin density's size, whatever its direction, is 1.07 μB per formula unit with the coupling and 1.08 without it."]}}